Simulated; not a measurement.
{"property": "how strain changes a hop's barrier", "host": "silicon", "formula": "Si", "defect": "As on a site of Si paired with a vacancy of Si", "symbol": "As_Si–v_Si", "method": "Plane-wave PAW DFT, in a supercell of 256 sites with one k-point away from Γ, Gaussian smearing of 0.01 eV and no symmetry, at 0 K and without vibrations, dispersion or spin–orbit coupling. The starts are the lowest form and the highest saddle of the lowest path for long-range travel that a search with elastic bands had found in r²SCAN, without strain and with an older build. That path keeps the vacancy within 4.6 Å of the guest. r²SCAN relaxed the atoms to 0.005 eV/Å without strain, and to 0.01 at each strain of the series. The saddle, to twice those forces, came from a minimum-mode search that tested its curvature and order once but not its ends, and was mostly followed by relaxations across that mode and our own Newton steps along it. HSE06 and PBEsol each moved the atoms again, without strain. Each method has its own lattice and elastic constants, and its cutoff's middle is 450 eV in r²SCAN, 390 eV in HSE06 and 390 eV in PBEsol. Each relaxed cell was searched for lower electronic states, with an open shell's net spin held. A strained one starts from the unstrained structure and magnetic order, so another form may come lower under strain. Dipoles come from the stress less the perfect supercell's, averaged over the defect's own symmetry. Charged formation energies have Kumagai and Oba's correction, with r²SCAN's static permittivity and its slope in the strain. Their dipoles take the band edge's own slope, in place of the program's estimated offset. A barrier is a plain difference of energies.", "known_error": "This kind missed its check against measurements. The main methods missed five measured migration volumes, all small, by 93% of their mean size on average. Only one was in a host with a gap, germanium, where r²SCAN has the right sign but over twice the size. No saddle's anisotropy was checked. A migration volume can depend on the supercell's size, mostly in oxides and Ge. In r²SCAN a larger supercell changed 13 of 77 migration volumes by over 10% and 0.5 Å³, with a median of 19% among those. Ten of them were among the 32 in oxides, and two among the five in Ge.", "definitions": "Strain and stress are positive in tension. The conventional cell's a lies along x and its b in the plane of x and y, and tensors are listed as xx, yy, zz, yz, xz and xy. The elastic dipole is minus the formation energy's slope in the strain, with the atoms' chemical potentials fixed. The relaxation volume is that energy's slope in the pressure, where 1 Å³ is 6.24 meV/GPa. It's the crystal's change of volume at a fixed number of sites. An atom's listed neighbours are only its nearest, and may leave out bonds that are over about a tenth longer. So these volumes and the series leave out the new site that a vacancy's atom may take elsewhere, which its formation volume and enthalpy would include. A charged defect's values depend on where its electrons go, and have the Fermi level tied to the valence band's top unless they name the conduction band. Where a strain splits either edge, dipoles and slopes take its mean. The barrier is the saddle's energy over the lowest form's, which needn't lie beside it, and leaves out the defect's formation. The migration dipole is the saddle's less the mean over the lowest form's orientations, and a positive migration volume means that pressure raises the barrier. Under biaxial strain the crystal is a film on the named plane with a free face, and under uniaxial stress a bar along the named direction with free sides, both by linear elasticity. Slopes are for the printed orientation under each equivalent plane or direction. The series takes at each sign the one that lowers the energy most, as if the defect could turn, and does so for the form and the saddle separately, so it gives the easiest copy of this hop, which needn't be enough for long-range travel. The barrier's slopes hold only while a strain splits the lowest form's orientations by less than kT.", "notes": ["By the search, a change of spin on the way could lower the barrier.", "This charge needn't be the stable one at a given Fermi level."], "host_crystal": {"space_group": "Fd-3m", "a_b_c_Å": {"r²SCAN": [5.444, 5.444, 5.444], "HSE06": [5.439, 5.439, 5.439], "PBEsol": [5.432, 5.432, 5.432]}, "volume_per_atom_Å3": {"r²SCAN": 20.17, "HSE06": 20.11, "PBEsol": 20.04}, "bulk_modulus_GPa": {"r²SCAN": 97, "HSE06": 98, "PBEsol": 94}, "elastic_constants_in_r²SCAN_GPa": {"C11": 168, "C12": 61, "C44": 81}, "band_gap_eV": {"r²SCAN": 0.77, "HSE06": 1.14, "PBEsol": 0.47}, "gap_under_pressure_meV_per_GPa": {"r²SCAN": -17.7, "HSE06": -17.8, "PBEsol": -18.8}}, "lowest_form": {"charge": -1, "net_spin_μB": 2, "structure_in_r²SCAN": {"point_group_within_0.04_Å": "3m", "in_words": "One As has 3 Si at 2.40 Å, and lies 0.19 Å from a site of Si, which in the perfect crystal has 4 neighbours at a mean 2.36 Å. A site of Si, which in the perfect crystal has 4 neighbours at a mean 2.36 Å, is empty, with 3 Si at 2.13 to 2.14 Å and 1 As at 2.17 Å from its middle. The largest moments, in μB, are 0.33 on Si, 0.33 on Si and 0.33 on Si.", "nearest_atoms_Å": ["As 0.63 -0.63 -0.63", "Si -1.89 1.89 -0.55", "Si -1.89 -0.55 1.89", "Si 0.55 1.89 1.89", "Si 2.10 -2.10 0.58", "Si -0.58 -2.10 -2.10", "Si 2.10 0.58 -2.10"]}, "Bader_charges_and_volumes_in_r²SCAN": "As -0.84 e and 28.3 Å³", "elastic_dipole_eV": {"r²SCAN": [-7.6, -7.6, -7.6, 3.0, -3.0, -3.0], "HSE06": [-8.2, -8.2, -8.2, 3.0, -3.0, -3.0], "PBEsol": [-11.2, -11.2, -11.2, 3.2, -3.2, -3.2]}, "relaxation_volume_Å3": {"r²SCAN": -12.6, "HSE06": -13.4, "PBEsol": -19.2}, "relaxation_volume_with_the_Fermi_level_at_the_conduction_band_Å3": {"r²SCAN": -9.7, "HSE06": -10.5, "PBEsol": -16.2}}, "saddle": {"charge": -1, "net_spin_μB": 2, "structure_in_r²SCAN": {"point_group_within_0.04_Å": "1", "in_words": "One As has 4 Si at 2.41 to 2.44 Å, and lies on a site of Si, which in the perfect crystal has 4 neighbours at a mean 2.36 Å. One Si lies between the sites, with 6 Si at 2.65 to 2.79 Å. A site of Si, which in the perfect crystal has 4 neighbours at a mean 2.36 Å, is empty, with 3 Si at 2.05 to 2.13 Å from its middle. A site of Si, which in the perfect crystal has 4 neighbours at a mean 2.36 Å, is empty, with 3 Si at 2.09 to 2.15 Å from its middle. The host's other largest moves are Si by 0.32 Å. The largest moments, in μB, are 0.24 on Si, 0.18 on Si, 0.16 on Si and 0.14 on Si.", "nearest_atoms_Å": ["Si 0.19 0.56 0.84", "As -0.53 -1.55 -2.54", "Si -1.67 -0.08 -0.96", "Si 1.99 -1.35 0.22", "Si 2.00 1.16 2.70", "Si 0.83 2.37 -0.99", "Si -1.67 2.36 1.50", "Si -0.46 -1.39 2.72", "Si 0.90 -2.91 -1.16", "Si -1.90 -2.95 -3.95", "Si 0.89 -0.16 -3.92"]}, "Bader_charges_and_volumes_in_r²SCAN": "As -1.19 e and 27.6 Å³; Si +0.19 e and 19.3 Å³", "elastic_dipole_eV": {"r²SCAN": [-15.6, -13.1, -14.1, 6.4, -2.3, 4.0], "HSE06": [-16.3, -13.8, -14.7, 6.3, -2.0, 4.1], "PBEsol": [-17.4, -13.5, -16.5, 5.1, -1.4, 3.1]}, "relaxation_volume_Å3": {"r²SCAN": -23.6, "HSE06": -24.4, "PBEsol": -27.1}, "relaxation_volume_with_the_Fermi_level_at_the_conduction_band_Å3": {"r²SCAN": -20.8, "HSE06": -21.5, "PBEsol": -24.1}}, "hop": {"largest_moves_between_its_ends": "Si by (-1.1, -1.2, -1.1) Å and Si by (-1.1, 1.2, -1.0) Å", "barrier_eV": {"r²SCAN": 1.37, "HSE06": 1.37, "PBEsol": 0.93}, "migration_dipole_eV": {"r²SCAN": [-8.0, -5.5, -6.5, 6.4, -2.3, 4.0], "HSE06": [-8.1, -5.6, -6.5, 6.3, -2.0, 4.1], "PBEsol": [-6.2, -2.3, -5.3, 5.1, -1.4, 3.1]}, "migration_volume_Å3": {"r²SCAN": -11.0, "HSE06": -11.0, "PBEsol": -7.9}, "slopes_of_the_barrier": {"meV_per_%_of_biaxial_strain": {"(0 0 1)": {"r²SCAN": 88, "HSE06": 88, "PBEsol": 43}, "(0 1 0)": {"r²SCAN": 104, "HSE06": 105, "PBEsol": 96}, "(1 0 0)": {"r²SCAN": 61, "HSE06": 61, "PBEsol": 27}}, "meV_per_%_of_strain_under_uniaxial_stress": {"[1 1 0]": {"r²SCAN": -1, "HSE06": -2, "PBEsol": -13}, "[1 -1 0]": {"r²SCAN": 83, "HSE06": 85, "PBEsol": 53}, "[1 0 -1]": {"r²SCAN": 24, "HSE06": 28, "PBEsol": 30}, "[0 1 1]": {"r²SCAN": -39, "HSE06": -38, "PBEsol": -42}, "[1 0 1]": {"r²SCAN": 74, "HSE06": 70, "PBEsol": 59}, "[0 1 -1]": {"r²SCAN": 96, "HSE06": 96, "PBEsol": 67}}}, "classical_rates_with_an_assumed_prefactor_of_1e13_per_s": {"at_400_°C": {"log10_of_hops_per_s": {"r²SCAN": 2.7, "HSE06": 2.7, "PBEsol": 6.0}, "factor_at_1_GPa_of_pressure": {"r²SCAN": 3.3, "HSE06": 3.3, "PBEsol": 2.3}, "range_of_the_methods_in_decades": 3.3}, "at_1000_°C": {"log10_of_hops_per_s": {"r²SCAN": 7.6, "HSE06": 7.6, "PBEsol": 9.3}, "factor_at_1_GPa_of_pressure": {"r²SCAN": 1.9, "HSE06": 1.9, "PBEsol": 1.6}, "range_of_the_methods_in_decades": 1.7}}}, "agreement_of_the_methods": "Each of the defect's volumes and slopes has 3 methods. Of the 14 that aren't close to zero, they agree on every sign, and their range is a median 29% of the largest size.", "series_in_r²SCAN": {"hydrostatic_pressure": {"volume_change_%": [-1.5, 0.0, 1.5], "pressure_GPa": [1.5, 0.0, -1.4], "lowest_form": {"mean_distance_from_As_to_its_3_nearest_Si_Å": [2.395, 2.404, 2.413], "mean_distance_from_an_empty_site_of_Si_to_its_neighbours_Å": [2.095, 2.145, 2.194]}, "saddle": {"mean_distance_from_As_to_its_4_nearest_Si_Å": [2.409, 2.42, 2.432], "mean_distance_from_an_empty_site_of_Si_to_its_neighbours_less_any_that_has_left_its_site_Å": [2.084, 2.112, 2.139]}, "barrier_eV": [1.271, 1.369, 1.47]}, "biaxial_strain_on_(0 0 1)_unless_another_is_named": {"strain_%": [-2.0, -1.0, 0.0, 1.0, 2.0], "stress_GPa": [-3.91, -1.9, 0.0, 1.78, 3.46], "volume_change_per_unit_strain": 1.27, "lowest_form": {"mean_distance_from_As_to_its_3_nearest_Si_Å": [2.391, 2.396, 2.404, 2.413, 2.422], "mean_distance_from_an_empty_site_of_Si_to_its_neighbours_Å": [2.074, 2.106, 2.145, 2.188, 2.232]}, "saddle": {"plane": ["(0 1 0)", "(0 1 0)", null, "(1 0 0)", "(1 0 0)"], "mean_distance_from_As_to_its_4_nearest_Si_Å": [2.399, 2.41, 2.42, 2.429, 2.437], "mean_distance_from_an_empty_site_of_Si_to_its_neighbours_less_any_that_has_left_its_site_Å": [2.062, 2.086, 2.112, 2.134, 2.16]}, "barrier_eV": [1.15, 1.26, 1.369, 1.436, 1.508]}, "uniaxial_stress_along_[1 1 0]_unless_another_is_named": {"strain_%": [-1.0, 0.0, 1.0], "stress_GPa": [-1.76, 0.0, 1.69], "volume_change_per_unit_strain": 0.59, "lowest_form": {"direction": ["[1 1 0]", null, "[1 -1 0]"], "mean_distance_from_As_to_its_3_nearest_Si_Å": [2.397, 2.404, 2.404], "mean_distance_from_an_empty_site_of_Si_to_its_neighbours_Å": [2.123, 2.145, 2.163]}, "saddle": {"direction": ["[0 1 -1]", null, "[0 1 1]"], "mean_distance_from_As_to_its_4_nearest_Si_Å": [2.416, 2.42, 2.423], "mean_distance_from_an_empty_site_of_Si_to_its_neighbours_less_any_that_has_left_its_site_Å": [2.107, 2.112, 2.128]}, "barrier_eV": [1.31, 1.369, 1.359]}}, "run_times": ["r²SCAN relaxation and search for lower states of the perfect supercell, in the DFT code (256 atoms): 158 s on 16 vCPUs (AMD EPYC).", "r²SCAN relaxation and search for lower states, in the DFT code (255 atoms): 701 s on 16 vCPUs (AMD EPYC).", "r²SCAN relaxations and searches for lower states under strain of the perfect supercell, in the DFT code, 8 runs (256 atoms): 170 to 340 s each on 16 vCPUs (AMD EPYC).", "r²SCAN relaxations and searches for lower states under strain, in the DFT code (255 atoms): 2,241 s on 16 vCPUs (AMD EPYC).", "r²SCAN saddle search and search for lower states, in the DFT code (255 atoms): 2,201 s on 16 vCPUs (AMD EPYC).", "r²SCAN saddle searches and searches for lower states under strain, in the DFT code (255 atoms): 5,023 s on 16 vCPUs (AMD EPYC).", "HSE06 relaxation and search for lower states of the perfect supercell, in the DFT code (256 atoms): 30 s on one H200.", "HSE06 relaxation and search for lower states, in the DFT code (255 atoms): 46 s on one H200.", "HSE06 saddle search and search for lower states, in the DFT code (255 atoms): 86 s on one H200.", "PBEsol relaxation and search for lower states of the perfect supercell, in the DFT code (256 atoms): 60 s on 16 vCPUs (AMD EPYC).", "PBEsol relaxation and search for lower states, in the DFT code (255 atoms): 273 s on 16 vCPUs (AMD EPYC).", "PBEsol saddle search and search for lower states, in the DFT code (255 atoms): 1,203 s on 16 vCPUs (AMD EPYC)."]}